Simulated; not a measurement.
{"formula": "Sr2Ca2Ni3C5", "space_group": "C2/m", "property": "electric field gradients and quadrupole couplings", "method": {"name": "r²SCAN", "program": "our DFT code", "known_error": "In our tests on 74 crystals, 83 quadrupole couplings of various elements lay typically 10% from the measured ones, and within 25% four times in five, though small ones can be far off."}, "notes": ["The gradients are for atoms at rest. Vzz is the tensor's principal value of largest size. A coupling is the size of eQVzz/h, for the isotope's tabulated quadrupole moment Q (Stone, IAEA, INDC(NDS)-0833, 2021). A site's number counts its element's sites in the structure's order."], "caution": "Some of these results are doubtful; see the notes after them.", "values": {"sites": {"Sr": {"Vzz_1e21_V_per_m2": -5.76, "asymmetry": 0.99, "isotope": "87Sr", "quadrupole_coupling_size_MHz": 42.5, "highest_NQR_line_MHz": 6.49}, "Ca": {"Vzz_1e21_V_per_m2": -3.83, "asymmetry": 0.57, "Vzz_axis": "towards a neighbouring C", "isotope": "43Ca", "quadrupole_coupling_size_MHz": 3.78, "highest_NQR_line_MHz": 0.782}, "Ni1": {"Vzz_1e21_V_per_m2": -3.89, "asymmetry": 0.54, "isotope": "61Ni", "quadrupole_coupling_size_MHz": 15.2, "highest_NQR_line_MHz": 7.97}, "Ni2": {"Vzz_1e21_V_per_m2": 7.9, "asymmetry": 0.4, "isotope": "61Ni", "quadrupole_coupling_size_MHz": 31.0, "highest_NQR_line_MHz": 15.9}, "C1": {"Vzz_1e21_V_per_m2": 3.22, "asymmetry": 0.01}, "C2": {"Vzz_1e21_V_per_m2": -4.71, "asymmetry": 0.07}, "C3": {"Vzz_1e21_V_per_m2": -5.38, "asymmetry": 0.03}}}, "structure": {"cell": {"a": 11.267, "b": 3.815, "c": 10.061, "beta": 112.29}, "sites": [["Sr", "4i", 0.0934, 0, 0.3921], ["Ca", "4i", 0.2588, 0, 0.845], ["Ni", "2a", 0, 0, 0], ["Ni", "4i", 0.4502, 0, 0.151], ["C", "2b", 0, 0.5, 0], ["C", "4i", 0.3306, 0, 0.3802], ["C", "4i", 0.3906, 0, 0.2935]], "relaxed_in": "r²SCAN", "starting_structure": "a calculated one, made by putting other elements into a structure from the Materials Project or the Crystallography Open Database and relaxing it with the learned potential PET-OMat"}, "ground_state": {"method": "r²SCAN", "program": "our DFT code", "energy_above_hull_meV_per_atom": 0, "magnetic_order": "none"}, "notes_on_the_results": {"notes": ["The gradient at Ni1 and Ni2 is less sure than the known error says. In our repeats of gradients over 0.3 × 10²¹ V/m² that passed our other checks, our DFT code's and VASP's sizes differed by over a quarter at 17 of 48 sites of Ni and 12 of 44 of Ir, against 4% of all others.", "At Sr, Ni1, Ni2, C1, C2 and C3, a coarser mesh of k-points may change the gradient by up to a quarter, or by 0.04 × 10²¹ V/m² where it is small.", "Where the asymmetry is near 1, Vzz's sign and axis say little."]}, "run_times": {"this_property": ["Our DFT code, r²SCAN single point with electric field gradients, 2 runs (12 atoms): 14 s (540 k-points) and 28 s (972 k-points) on 16 vCPUs (AMD EPYC)."]}}